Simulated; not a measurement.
{"formula": "Ba3Fe2O5Te", "space_group": "P4/mmm", "property": "surface energy and band edges", "of": {"face": "(1 0 2)", "termination": "half a plane of Ba, with O at 0.48 Å beneath it as cut"}, "method": {"name": "r²SCAN on a slab, with HSE06 for the band edges that are marked so", "program": "dft"}, "notes": ["The cut leaves half of one plane on each side, and a face that ends in a whole plane can have very different values.", "The cut breaks 13.6 Ba–O (2.70 to 2.95 Å), 6.8 Ba–Te (3.53 Å) and 3.4 Fe–O (2.04 Å) bonds per nm², for the two new faces together.", "The slab is bare and stoichiometric. A learned potential (PET-OMat) chose its cut and starting positions, from which r²SCAN relaxed it, with its middle held.", "The values leave out spin–orbit coupling.", "The remaining notes are on the crystal's structure and ground state.", "The ground state's two gaps alone don't show whether spin–orbit coupling has inverted the bands.", "With spin–orbit coupling a gap in r²SCAN is usually too narrow, unless the bands are inverted, so it needn't be nearer the real one than the gap without.", "r²SCAN can choose the wrong magnetic order, or give one to a crystal that really has none."], "caution": "Some of these results are doubtful; see the notes after them.", "values": {"surface_energy_J_per_m2": null, "ionisation_energy_eV": null, "electron_affinity_eV": null}, "structure": {"cell": {"a": 4.048, "c": 12.009}, "sites": [["Ba", "1a", 0, 0, 0], ["Ba", "2g", 0, 0, 0.3276], ["Fe", "2h", 0.5, 0.5, 0.156], ["O", "1c", 0.5, 0.5, 0], ["O", "4i", 0, 0.5, 0.1792], ["Te", "1d", 0.5, 0.5, 0.5]], "relaxed_in": "r²SCAN", "starting_structure": "a calculated one from the Materials Project", "slab": {"atoms": 132, "thickness_A": 20.1, "surface_cell": {"a": 8.1, "b": 14.48, "gamma": 90.0}}}, "ground_state": {"method": "r²SCAN", "program": "dft", "energy_above_hull_meV_per_atom": 34, "magnetic_order": "antiferromagnetic"}, "notes_on_the_results": {"notes": ["The slab, or the cell that it's set against, may not have kept the crystal's state of spins and orbitals, since the slab has under a quarter of that cell's gap. So its figures are unreliable, and none is given as a value.", "The remaining notes are on the crystal's structure and ground state.", "Without a U, the gap in r²SCAN of a compound with moments on an open d shell can be several times too narrow."], "on_the_method": {"known_error": "None applies, since it gives no value."}}, "run_times": {"this_property": ["The learned potential PET-OMat, first guess at the structure, which DFT may not use (22 atoms): 7 s on 4 vCPUs (Intel Xeon).", "The learned potential PET-OMat, screening and relaxations of candidate slabs, 4 runs: from 48 s (at most 96 atoms, 1 face) to 4.1 min (at most 200 atoms, 4 faces) on 16 vCPUs (Intel Xeon), summing to 9.0 min.", "r²SCAN relaxation in a fixed cell, 8 runs (spin-polarised, cell with vacuum): from 26 s (22 atoms, 16 k-points, 6 steps) to 34 min (132 atoms, 15 k-points, 8 steps) on 16 vCPUs (Intel Xeon), summing to 91 min.", "r²SCAN single point, 3 runs (22 atoms, spin-polarised): from 30 s (75 k-points) to 54 s (25 k-points, cell with vacuum) on 4 vCPUs (Intel Xeon), summing to 2.3 min.", "r²SCAN single point, 9 runs (spin-polarised): from 33 s (44 atoms, 25 k-points, cell with vacuum) to 19 min (110 atoms, 35 k-points, cell with vacuum) on 16 vCPUs, summing to 66 min.", "r²SCAN single point with band energies, 3 runs (spin-polarised): from 14 s (22 atoms, 75 k-points, bands at 1 k-point) to 23 min (110 atoms, 35 k-points, bands at 17 k-points, cell with vacuum) on 16 vCPUs (Intel Xeon), summing to 25 min.", "r²SCAN single point with band energies (22 atoms, 16 k-points, bands at 1 k-point, spin-polarised): 19 s on 4 vCPUs (Intel Xeon).", "HSE06 single point with band energies (22 atoms, 16 k-points, bands at 1 k-point, spin-polarised): 36 s on 16 vCPUs (Intel Xeon).", "HSE06 single point (22 atoms, 9 k-points, spin-polarised, cell with vacuum): 1.7 min on 16 vCPUs (Intel Xeon).", "HSE06 single point, 2 runs (6 k-points, spin-polarised, cell with vacuum): 24 min (66 atoms) and 34 min (88 atoms) on 32 vCPUs (Intel Xeon).", "Together these used 83 vCPU-hours.", "These runs were for 3 cuts of its faces together."]}}